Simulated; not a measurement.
{"formula": "CoSeS", "space_group": "P2_13", "property": "electric field gradients and quadrupole couplings", "method": {"name": "r²SCAN", "program": "dft", "known_error": "In our tests on 74 crystals, none a known magnet or with a U, 83 quadrupole couplings lay typically 10% from the measured ones, but small ones can be far off, and in four salts with nearly degenerate d orbitals Fe's Mössbauer splittings were mostly 1.6 to 3 times too large."}, "notes": ["The gradients are for atoms at rest. Vzz is the tensor's principal value of largest size. A coupling is the size of eQVzz/h, for the isotope's tabulated quadrupole moment Q (Stone, IAEA, INDC(NDS)-0833, 2021).", "The gradients are those of the magnetic state, whose order, uneven filling of the orbitals or slight distortion can give a site a gradient or an asymmetry that the structure's symmetry forbids. Where it makes a site's atoms differ, the largest is given. An NQR line leaves out the hyperfine field of that order, which would split it.", "The remaining notes are on the crystal's structure and ground state.", "Without a U, r²SCAN can turn an insulating sulfide or selenide with moments into a metal, as r²SCAN did GaV₄S₈ in our tests, though most such metals had no gap in HSE06 either.", "r²SCAN can give a metal moments that are too large, or that the real one lacks, and can choose the wrong order."], "caution": "Some of these results are doubtful; see the notes after them.", "values": {"sites": {"Co": {"Vzz_1e21_V_per_m2": -1.99, "asymmetry": 0.0, "Vzz_axis": "along ⟨111⟩", "isotope": "59Co", "quadrupole_coupling_size_MHz": 20.2, "highest_NQR_line_MHz": 4.33}, "Se": {"Vzz_1e21_V_per_m2": 37.9, "asymmetry": 0.0}, "S": {"Vzz_1e21_V_per_m2": 15.3, "asymmetry": 0.0, "isotope": "33S", "quadrupole_coupling_size_MHz": 25.7, "highest_NQR_line_MHz": 12.8}}}, "structure": {"cell": {"a": 5.709}, "sites": [["Co", "4a", 0.0092, 0.0092, 0.0092], ["Se", "4a", 0.3832, 0.3832, 0.3832], ["S", "4a", 0.613, 0.613, 0.613]], "relaxed_in": "r²SCAN", "starting_structure": "a calculated one from the Materials Project"}, "ground_state": {"method": "r²SCAN", "program": "dft", "energy_above_hull_meV_per_atom": 24, "magnetic_order": "ferromagnetic"}, "notes_on_the_results": {"notes": ["Among the atoms of Co, Vzz lies along 4 different directions.", "By Löwdin's projections, Co's d orbitals hold 7.83 electrons, and dxy + dx²−y² − (dxz + dyz)/2 − dz² is −0.10, with z along the axis of Vzz. These counts move charge from anions to cations, so they compare only between sites with like neighbours, and to about 0.03 electron. A positive imbalance makes Vzz more positive, but uneven p orbitals, which aren't counted, often outweigh it.", "At Se and S, a coarser mesh of k-points may change the gradient by up to a quarter, or by 0.04 × 10²¹ V/m² where it is small.", "The remaining notes are on the crystal's structure and ground state.", "The Co ions lie on a symmetry axis and, by a rough count from the net moment, may have their d level partly filled, and no run started from a Jahn–Teller distortion that alternates from ion to ion. So r²SCAN could have missed a gap that needs such a distortion, or an order of the orbitals or charges."]}, "run_times": {"this_property": ["r²SCAN single point with electric field gradients (12 atoms, 1,024 k-points, spin-polarised): 57 s on 16 vCPUs (AMD EPYC).", "r²SCAN single point with electric field gradients (12 atoms, 432 k-points, spin-polarised): 1.9 min on 4 vCPUs (Intel Xeon).", "r²SCAN single point (12 atoms, 432 k-points, spin-polarised): 65 s on 4 vCPUs (AMD EPYC).", "Together these used 27 vCPU-minutes."]}}